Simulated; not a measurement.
{"material": "Hf0.5Zr0.5O2 with Y on 12.5% of the cation sites and compensating vacancies on 3.12% of the O sites, as a (001) film at +2% biaxial strain", "series": ["Hf0.5Zr0.5O2 with 2n Y on cation sites and n anion vacancies, in a cell of 32 formula units, as a (001) film at +2% strain: the number n changes", "Hf0.5Zr0.5O2 with 4 X on cation sites and 2 anion vacancies, in a cell of 32 formula units, as a (001) film at +2% strain: the element X changes", "Hf0.5Zr0.5O2 with 4 Y on cation sites and 2 anion vacancies, in a cell of 32 formula units, as a (001) film: the strain changes", "Fluorite oxides with 4 Y on cation sites and 2 anion vacancies, in a cell of 32 formula units, as a (001) film at +2% strain: the host changes"], "method": "Plane-wave PAW DFT in our DFT code, with static nuclei, in a neutral periodic cell of 32 formula units, Hf14Zr14Y4O62. Structures were searched with the learned potential PET-MAD, which also proposed the steps, and relaxed on r²SCAN+rVV10's forces at the k-point (¼, ¼, ¼). Values in r²SCAN, PBEsol and LDA are each relaxed again in that functional, on its own lattice, and HSE06's are single points on the r²SCAN+rVV10 structures. Energies, gaps and charges are taken on four k-points that include Γ, after a search for lower electronic states, which also tries spin in the main method, and in the others if the gap is narrow. A gap is between the last filled and the first empty level there, a defect's included. The smooth cutoff is centred at 570 eV, or 510 eV in HSE06. The film is a bulk cell with no surfaces, whose plane is held at this strain from the same composition's stress-free polar phase (positive is tensile). It can stretch and shear out of that plane. The polar phase's long axis is a, its polar and spacer layers alternate along b, and its polar axis is c. Space groups are those of the pure oxides. Each phase was tested for a plateau by relaxing its atoms further, towards 0.001 eV/Å, and then its cell if they moved, and any fall of over 0.5 meV per formula unit was kept. The cations are in one fixed quasi-random arrangement. Coordinations are Hoppe's effective ones, with their weighted bond lengths. PET-MAD tried each compensating vacancy or guest anion on each site in turn, separately in each stress-free phase. With several such vacancies that reaches only a few of their arrangements, so a phase's lowest one may lie several to tens of meV per formula unit under the one that is given. The search for the tetragonal phase leans against forms in which Hf and Zr lose their eighth bond, and of two searches for a sevenfold phase, one that keeps it whole is preferred to one that half collapses. Each rival phase is clamped to the same plane, in the lowest of the orientations that fit it best. The polar phase has the film's named orientation, and is listed again in its own lowest one, which is the fair match for its rivals. Lattices are in the first one's axes. The orientations that are tried follow the pure phase's shape and symmetry, so with dopants or vacancies an untried one can lie lower. The other methods keep the main one's orientations, which needn't be their lowest, as the functionals differ in how far they favour a denser one. A phase that wasn't found may last in an orientation that fits less well. Two cells' levels are lined up by the mean electrostatic potential at their O atoms. There is no vibrational, surface or interface energy.", "known_errors": ["The checks against measurements give mean differences, for r²SCAN+rVV10 unless another method is named. Our marks were set beforehand. A value's is in brackets, and changes between compositions or stresses have to be within 50% of their size, with 80% going the right way.", "The polar phase's lattice constants, against measured ones of HfO2 with Ce, Y or Zr and of ZrO2: 0.6% off on 16 values (mark 1%). This met our marks.", "The HSE06 gap, against a film of Hf0.5Zr0.5O2: 6% too high on 1 value (mark 10%). This met our marks.", "The tetragonal phase's energy over the monoclinic's at 0 K, against the heats of that change in hot HfO2 and ZrO2: 28% too high on 2 values (mark 30%); the change is 98% off. This missed our marks.", "Whether the dopants with which one lab found a high remanent polarisation (Y, La, Sr, Ba, Nd, Sm and Er) favour polar over monoclinic HfO2, at 6.25%, more than those with a low one (Al, Ga, In, Mg, Co and Ni): 42 of 42 pairs go the right way. This met our marks. The order within either group wasn't tested.", "Which way HfO2's phases move with more Y, Sr, Ba, Mg or Ce, against experiment: 5 of 6 go the right way. This met our marks. The wrong one is Mg's.", "Other dopants weren't checked, nor the effects of vacancies or strain.", "VASP's r²SCAN+rVV10 differs by 6% on 23 energies (of 36 meV per formula unit on average).", "In undoped crystals, on 33 energies (of 47 meV per formula unit on average), the differences from the RPA are 6% for r²SCAN+rVV10, 33% for r²SCAN, 13% for PBEsol, 35% for LDA and 50% for HSE06.", "A doped cell's stress-free phases are searched twice, the second time harder. So a lower form may remain.", "Another quasi-random arrangement of the dopants changed 84 energies between phases by 24% on average, and 28 meV per formula unit at most."], "doubts": ["Some of these results are doubtful; see the notes after them."], "energy_over_the_polar_phase_meV_per_formula_unit": {"monoclinic (P2₁/c)": {"r²SCAN+rVV10": -44.6, "PBEsol": -58.8, "LDA": -46.9, "HSE06": -67.8, "methods_agree_on_the_sign": "yes among these, but the polar phase isn't kept in r²SCAN"}, "antipolar orthorhombic (Pbca)": {"r²SCAN+rVV10": -17.6, "PBEsol": -15.2, "LDA": -17.0, "HSE06": -10.7, "methods_agree_on_the_sign": "yes among these, but the polar phase isn't kept in r²SCAN"}, "tetragonal (P4₂/nmc)": {"r²SCAN+rVV10": 13.9, "PBEsol": 12.0, "LDA": 8.3, "HSE06": 12.4, "methods_agree_on_the_sign": "yes among these, but the polar phase isn't kept in r²SCAN"}, "best-oriented polar": {"r²SCAN+rVV10": -16.2, "PBEsol": -15.1, "LDA": -15.2, "HSE06": -14.3, "methods_agree_on_the_sign": "yes among these, but the polar phase isn't kept in r²SCAN"}}, "lowest_of_these": {"r²SCAN+rVV10": "monoclinic", "PBEsol": "monoclinic", "LDA": "monoclinic", "HSE06": "monoclinic"}, "changes": {"from": "Hf0.5Zr0.5O2 with Y on 12.5% of the cation sites and compensating vacancies on 3.12% of the O sites, as a (001) film at 0% biaxial strain", "the monoclinic (P2₁/c) phase's energy over that of the polar phase in the film's named orientation, in meV per formula unit": {"r²SCAN+rVV10": -36.9, "PBEsol": -36.8, "LDA": -38.0, "HSE06": -38.6, "methods_agree_on_the_sign": "yes among these, but the polar phase isn't kept in r²SCAN"}, "the antipolar orthorhombic (Pbca) phase's energy over that of the polar phase in the film's named orientation, in meV per formula unit": {"r²SCAN+rVV10": -16.1, "PBEsol": -15.4, "LDA": -17.7, "HSE06": -11.9, "methods_agree_on_the_sign": "yes among these, but the polar phase isn't kept in r²SCAN"}, "the tetragonal (P4₂/nmc) phase's energy over that of the polar phase in the film's named orientation, in meV per formula unit": {"methods_agree_on_the_sign": "yes among these, but the polar phase isn't kept in r²SCAN", "note": "In the other case the tetragonal cell has lost many of its eighth bonds."}, "the best-oriented polar phase's energy over that of the polar phase in the film's named orientation, in meV per formula unit": {"r²SCAN+rVV10": -16.2, "PBEsol": -15.1, "LDA": -15.2, "HSE06": -14.3, "methods_agree_on_the_sign": "yes among these, but the polar phase isn't kept in r²SCAN"}, "the polar phase's gap, in eV": {"r²SCAN+rVV10": -0.07, "PBEsol": -0.07, "LDA": -0.09, "HSE06": -0.09, "methods_agree_on_the_sign": "yes among these, but the polar phase isn't kept in r²SCAN"}, "the polar phase's last filled and first empty levels, in eV": {"HSE06": [-0.04, -0.12]}}, "phases": {"polar orthorhombic (Pca2₁)": {"search": "PET-MAD relaxed 17 starts, of which 17 kept this phase, and r²SCAN+rVV10 refined 1.", "r²SCAN+rVV10": {"a_b_c_A": [5.36, 5.181, 5.066], "angles_deg": [89.3, 90.4, 90.0], "volume_per_cation_site_A3": 35.16, "by_element": {"Y": {"coordination": 6.7, "bond_A": 2.304, "bader_charge_e": 2.25}, "Hf": {"coordination": 6.4, "bond_A": 2.132, "bader_charge_e": 2.72}, "Zr": {"coordination": 6.4, "bond_A": 2.152, "bader_charge_e": 2.68}, "O": {"coordination": 3.3, "bond_A": 2.155, "bader_charge_e": -1.37}}, "mean_anion_shifts_from_fluorite_A": {"tetragonal_along_a": 0.333, "polar_along_c": 0.229, "antipolar_along_c": 0.232}, "mean_stress_in_the_plane_GPa": 7.6, "rms_shift_from_the_pure_phase_A": 0.18}, "PBEsol": {"a_b_c_A": [5.35, 5.174, 5.056], "angles_deg": [89.3, 90.4, 90.0]}, "LDA": {"a_b_c_A": [5.299, 5.137, 5.011], "angles_deg": [89.3, 90.2, 90.0]}, "gap_eV": {"r²SCAN+rVV10": 4.12, "PBEsol": 3.69, "LDA": 3.66, "HSE06": 5.24}, "lowest_sites_found": [{"what": "anion vacancy", "bonded_sites": ["Hf", "Y", "Zr"], "nearest_dopant_A": 2.1, "nearest_vacancy_A": 5.9}, {"what": "anion vacancy", "bonded_sites": ["Hf", "Hf", "Zr"], "nearest_dopant_A": 3.4, "nearest_vacancy_A": 5.9}]}, "monoclinic (P2₁/c)": {"search": "PET-MAD relaxed 20 starts, of which 20 kept this phase, and r²SCAN+rVV10 refined 2.", "r²SCAN+rVV10": {"a_b_c_A": [5.36, 5.181, 5.168], "angles_deg": [89.9, 99.1, 90.0], "volume_per_cation_site_A3": 35.42, "by_element": {"Y": {"coordination": 6.6, "bond_A": 2.273, "bader_charge_e": 2.24}, "Hf": {"coordination": 6.5, "bond_A": 2.119, "bader_charge_e": 2.71}, "Zr": {"coordination": 6.5, "bond_A": 2.136, "bader_charge_e": 2.68}, "O": {"coordination": 3.4, "bond_A": 2.14, "bader_charge_e": -1.36}}, "mean_stress_in_the_plane_GPa": 0.2}, "r²SCAN": {"a_b_c_A": [5.378, 5.192, 5.184], "angles_deg": [89.9, 99.2, 90.0]}, "PBEsol": {"a_b_c_A": [5.35, 5.174, 5.168], "angles_deg": [89.9, 99.5, 90.0]}, "LDA": {"a_b_c_A": [5.299, 5.137, 5.125], "angles_deg": [89.9, 99.5, 90.0]}, "gap_eV": {"r²SCAN+rVV10": 4.06, "r²SCAN": 4.1, "PBEsol": 3.6, "LDA": 3.56, "HSE06": 5.16}, "last_filled_and_first_empty_levels'_shifts_from_the_polar_phase_eV": {"HSE06": [0.01, -0.07]}, "lowest_sites_found": [{"what": "anion vacancy", "bonded_sites": ["Hf", "Y", "Zr"], "nearest_dopant_A": 2.1, "nearest_vacancy_A": 5.5}, {"what": "anion vacancy", "bonded_sites": ["Hf", "Hf", "Zr"], "nearest_dopant_A": 3.6, "nearest_vacancy_A": 5.5}]}, "antipolar orthorhombic (Pbca)": {"search": "PET-MAD relaxed 18 starts, of which 18 kept this phase, and r²SCAN+rVV10 refined 1.", "r²SCAN+rVV10": {"a_b_c_A": [5.36, 5.181, 4.998], "angles_deg": [89.8, 90.8, 90.0], "volume_per_cation_site_A3": 34.7, "by_element": {"Y": {"coordination": 6.6, "bond_A": 2.294, "bader_charge_e": 2.25}, "Hf": {"coordination": 6.6, "bond_A": 2.136, "bader_charge_e": 2.72}, "Zr": {"coordination": 6.5, "bond_A": 2.152, "bader_charge_e": 2.68}, "O": {"coordination": 3.4, "bond_A": 2.154, "bader_charge_e": -1.36}}, "mean_stress_in_the_plane_GPa": 5.7}, "r²SCAN": {"a_b_c_A": [5.378, 5.192, 5.013], "angles_deg": [89.8, 90.8, 90.0]}, "PBEsol": {"a_b_c_A": [5.35, 5.174, 4.992], "angles_deg": [89.8, 90.8, 90.0]}, "LDA": {"a_b_c_A": [5.299, 5.137, 4.952], "angles_deg": [89.8, 90.7, 90.0]}, "gap_eV": {"r²SCAN+rVV10": 4.24, "r²SCAN": 4.3, "PBEsol": 3.78, "LDA": 3.74, "HSE06": 5.36}, "last_filled_and_first_empty_levels'_shifts_from_the_polar_phase_eV": {"HSE06": [-0.06, 0.05]}, "lowest_sites_found": [{"what": "anion vacancy", "bonded_sites": ["Hf", "Y", "Zr"], "nearest_dopant_A": 2.0, "nearest_vacancy_A": 5.2}, {"what": "anion vacancy", "bonded_sites": ["Hf", "Hf", "Zr"], "nearest_dopant_A": 3.5, "nearest_vacancy_A": 5.2}]}, "tetragonal (P4₂/nmc)": {"search": "PET-MAD relaxed 19 starts, of which 19 kept this phase, and r²SCAN+rVV10 refined 2.", "r²SCAN+rVV10": {"a_b_c_A": [5.36, 5.181, 5.069], "angles_deg": [89.1, 90.4, 90.0], "volume_per_cation_site_A3": 35.18, "by_element": {"Y": {"coordination": 7.6, "bond_A": 2.351, "bader_charge_e": 2.27}, "Hf": {"coordination": 6.1, "bond_A": 2.126, "bader_charge_e": 2.72}, "Zr": {"coordination": 6.3, "bond_A": 2.146, "bader_charge_e": 2.68}, "O": {"coordination": 3.2, "bond_A": 2.155, "bader_charge_e": -1.37}}, "mean_stress_in_the_plane_GPa": 7.7, "rms_shift_from_the_pure_phase_A": 0.32, "share_of_Hf_and_Zr_with_eight_bonds_of_those_that_vacancies_allow": 0.38}, "r²SCAN": {"a_b_c_A": [5.378, 5.192, 5.09], "angles_deg": [88.9, 90.7, 90.0]}, "PBEsol": {"a_b_c_A": [5.35, 5.174, 5.064], "angles_deg": [89.0, 90.5, 90.0]}, "LDA": {"a_b_c_A": [5.299, 5.137, 5.011], "angles_deg": [89.3, 90.4, 90.0]}, "gap_eV": {"r²SCAN+rVV10": 4.37, "r²SCAN": 4.44, "PBEsol": 3.91, "LDA": 3.84, "HSE06": 5.5}, "last_filled_and_first_empty_levels'_shifts_from_the_polar_phase_eV": {"HSE06": [-0.01, 0.25]}, "lowest_sites_found": [{"what": "anion vacancy", "bonded_sites": ["Hf", "Hf", "Zr", "Zr"], "nearest_dopant_A": 4.2, "nearest_vacancy_A": 5.5}, {"what": "anion vacancy", "bonded_sites": ["Hf", "Hf", "Zr", "Zr"], "nearest_dopant_A": 4.2, "nearest_vacancy_A": 5.5}]}, "best-oriented polar": {"search": "PET-MAD relaxed 18 starts, of which 18 kept this phase, and r²SCAN+rVV10 refined 2.", "r²SCAN+rVV10": {"a_b_c_A": [5.36, 5.181, 5.022], "angles_deg": [89.3, 90.0, 90.0], "volume_per_cation_site_A3": 34.86, "by_element": {"Y": {"coordination": 6.7, "bond_A": 2.302, "bader_charge_e": 2.25}, "Hf": {"coordination": 6.4, "bond_A": 2.128, "bader_charge_e": 2.72}, "Zr": {"coordination": 6.5, "bond_A": 2.148, "bader_charge_e": 2.68}, "O": {"coordination": 3.3, "bond_A": 2.151, "bader_charge_e": -1.36}}, "mean_stress_in_the_plane_GPa": 5.1}, "r²SCAN": {"a_b_c_A": [5.378, 5.192, 5.037], "angles_deg": [89.3, 90.0, 90.0]}, "PBEsol": {"a_b_c_A": [5.35, 5.174, 5.014], "angles_deg": [89.3, 89.9, 90.0]}, "LDA": {"a_b_c_A": [5.299, 5.137, 4.974], "angles_deg": [89.3, 90.0, 90.0]}, "gap_eV": {"r²SCAN+rVV10": 4.17, "r²SCAN": 4.23, "PBEsol": 3.74, "LDA": 3.72, "HSE06": 5.3}, "last_filled_and_first_empty_levels'_shifts_from_the_polar_phase_eV": {"HSE06": [-0.02, 0.04]}}, "non-polar orthorhombic (Pbcn)": {"not_found": "It wasn't found without stress, so it wasn't tried as a film."}}, "r²SCAN+rVV10_structure_of_the_polar_phase": {"cell_A": [[10.72, 0.0, 0.0], [0.0, 10.361, 0.0], [-0.065, 0.12, 10.131]], "fractional_positions": {"Y": "0.0110 0.0036 0.9995; 0.2364 0.5189 0.2693; 0.5043 0.5115 0.4988; 0.4870 0.7445 0.7500", "Hf": "0.0166 0.0103 0.4957; 0.9793 0.2451 0.7537; 0.0097 0.5044 0.5067; 0.9838 0.7431 0.2490; 0.2660 0.2436 0.4987; 0.2423 0.7441 0.5145; 0.5017 0.2352 0.2524; 0.4879 0.2498 0.7589; 0.5171 0.5052 0.9935; 0.4922 0.7357 0.2306; 0.7379 0.0060 0.7532; 0.7654 0.2426 0.0021; 0.7725 0.2461 0.4976; 0.7681 0.7356 0.9937", "Zr": "0.9854 0.2448 0.2467; 0.0173 0.5068 0.0029; 0.9800 0.7399 0.7494; 0.2349 0.0069 0.2499; 0.2358 0.0048 0.7410; 0.2566 0.2295 0.9797; 0.2339 0.5071 0.7509; 0.2633 0.7408 0.0002; 0.5161 0.0051 0.0005; 0.5270 0.0280 0.5158; 0.7411 0.0031 0.2506; 0.7339 0.5075 0.2513; 0.7331 0.5080 0.7469; 0.7623 0.7423 0.4962", "O": "0.1440 0.1452 0.1220; 0.1168 0.1471 0.3718; 0.1431 0.1354 0.6158; 0.1181 0.1448 0.8620; 0.0786 0.4024 0.1768; 0.1734 0.4103 0.4510; 0.0632 0.4073 0.6858; 0.1840 0.4046 0.9332; 0.1317 0.6523 0.1275; 0.1030 0.6443 0.3845; 0.1250 0.6393 0.6312; 0.1121 0.6363 0.8770; 0.0735 0.9051 0.1858; 0.1831 0.9107 0.4224; 0.0745 0.8972 0.6620; 0.1845 0.8958 0.9070; 0.3888 0.1402 0.1227; 0.3762 0.0959 0.3777; 0.3969 0.1314 0.6232; 0.3634 0.1011 0.8701; 0.3947 0.3544 0.3704; 0.3196 0.3470 0.6706; 0.4247 0.3427 0.9275; 0.3920 0.6022 0.1266; 0.3656 0.6739 0.3784; 0.3617 0.6120 0.6255; 0.3613 0.6048 0.8810; 0.3270 0.8524 0.1744; 0.3346 0.8693 0.6376; 0.4308 0.8434 0.9380; 0.6427 0.1374 0.1280; 0.6227 0.1481 0.3796; 0.6461 0.1484 0.6264; 0.6107 0.1407 0.8775; 0.5617 0.4006 0.1667; 0.6761 0.3992 0.4169; 0.5683 0.4069 0.6831; 0.6781 0.4006 0.9242; 0.6358 0.6380 0.1198; 0.6136 0.6494 0.3646; 0.6391 0.6412 0.6197; 0.6221 0.6349 0.8765; 0.5691 0.9095 0.1785; 0.6640 0.9043 0.4243; 0.5754 0.9237 0.6774; 0.6803 0.9046 0.9256; 0.8841 0.1156 0.1302; 0.8655 0.1079 0.3784; 0.8950 0.1093 0.6257; 0.8557 0.1170 0.8726; 0.8189 0.3489 0.1731; 0.9297 0.3453 0.4227; 0.8201 0.3455 0.6703; 0.9325 0.3400 0.9296; 0.8868 0.6106 0.1241; 0.8596 0.6084 0.3745; 0.8827 0.6100 0.6240; 0.8641 0.5999 0.8742; 0.8197 0.8439 0.1688; 0.9250 0.8496 0.4194; 0.8179 0.8463 0.6712; 0.9230 0.8324 0.9168"}}, "notes_on_the_results": {"doubts": ["In r²SCAN, the polar phase distorted past our own limits for counting it as that phase, or changed its variant. It ended 0.29 Å rms from the pure polar phase, with 5 atoms over 0.7 Å from its sites, and 29% of the way to the monoclinic phase.", "The cell that is listed as tetragonal is so only on average. It has distorted with the cell's own period, and only 38% of the Hf and Zr that could have eight bonds keep them. An undistorted tetragonal phase would lie higher."]}, "run_times": ["one phase's search with PET-MAD, and its r²SCAN+rVV10 relaxations in our DFT code, 5 runs (94 atoms): 1,120 to 3,285 s each on 4 vCPUs (AMD EPYC).", "one phase's search with PET-MAD, and its r²SCAN+rVV10 relaxations in our DFT code, 5 runs (94 atoms): 1,844 to 5,693 s each on 8 vCPUs (AMD EPYC).", "tighter r²SCAN+rVV10 relaxations of the phases in our DFT code, 6 runs (94 atoms): 59 to 141 s each on 8 vCPUs (AMD EPYC, AMD EPYC 9755).", "one phase's r²SCAN+rVV10 relaxations in our DFT code as a clamped film, with starts and steps from PET-MAD, 5 runs (94 atoms): 240 to 364 s each on 8 vCPUs (AMD EPYC 9755, Intel Xeon).", "r²SCAN+rVV10 single points in our DFT code, with a search for lower electronic states and Bader charges (94 atoms): 1,889 s on 8 vCPUs (AMD EPYC 9755).", "the phases, bands and saddle relaxed again in r²SCAN, in our DFT code, with steps from PET-MAD (94 atoms): 407 s on 8 vCPUs (AMD EPYC 9755).", "tighter r²SCAN relaxations of the phases in our DFT code (94 atoms): 237 s on 8 vCPUs (AMD EPYC 9755).", "r²SCAN single points in our DFT code, with a search for lower electronic states (94 atoms): 476 s on 8 vCPUs (AMD EPYC 9755).", "the phases, bands and saddle relaxed again in PBEsol, in our DFT code, with steps from PET-MAD (94 atoms): 756 s on 8 vCPUs (AMD EPYC 9755).", "tighter PBEsol relaxations of the phases in our DFT code (94 atoms): 267 s on 8 vCPUs (AMD EPYC 9755).", "PBEsol single points in our DFT code, with a search for lower electronic states (94 atoms): 293 s on 8 vCPUs (AMD EPYC 9755).", "the phases, bands and saddle relaxed again in LDA, in our DFT code, with steps from PET-MAD (94 atoms): 1,282 s on 8 vCPUs (AMD EPYC 9755).", "tighter LDA relaxations of the phases in our DFT code (94 atoms): 187 s on 8 vCPUs (AMD EPYC 9755).", "LDA single points in our DFT code, with a search for lower electronic states (94 atoms): 157 s on 8 vCPUs (AMD EPYC 9755).", "HSE06 single points in our DFT code, with a search for lower electronic states, 2 runs (94 atoms): 14 to 73 s each on one H100."]}